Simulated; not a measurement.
{"what": "The passage of one Ga atom through monolayer 1H-WS₂ with one S vacancy in the upper face.", "series": ["Metals through monolayer 1H-WS₂ with one S vacancy in the upper face (the metal changes)", "Ga through openings in monolayer 1H-WS₂ (the opening changes)", "Ga through sheets with one chalcogen vacancy in the upper face (the sheet changes)"], "method": "Plane-wave PAW DFT in our DFT code, with a smooth cutoff about 360 eV, Gaussian smearing of 0.01 eV, a dipole correction and a search for lower electronic states at each minimum and top. Structures, and every value that names no other method, are from r²SCAN+rVV10 on Γ alone, at its own lattice constant. The values of HSE06+rVV10, rev-vdW-DF2, RPBE are single points at those structures, and not their own minima or saddles. HSE06's rVV10 has our DFT code's own fitted damping. RPBE has no dispersion. Each value under energies includes the change that r²SCAN+rVV10 gave on a Γ-centred 3×3 k-mesh. The periodic cell is neutral, with one guest, and the sheet free-standing, with no substrate, metal film or field. Energies are static, with no zero-point or thermal terms, and with collinear spin and no spin–orbit coupling.", "search": "The learned potential PET-MAD-S 1.6 proposed the structures: it dropped the atom on up to ten spots of each face (or of one, where they're alike) and put it at 16 random places in the sheet, all within 2.4 Å of the defect's middle, and relaxed 11 ways through, of which 3 had their minima relaxed in DFT. The minima and tops given here were then relaxed in r²SCAN+rVV10, with every atom free and the cell fixed, the tops by a climbing elastic band. The atom was also dropped into the widest channel in r²SCAN+rVV10 itself. The path is the lowest over all those hops, which may be joined through copies by symmetry. Hops that looked far lower than the highest weren't climbed. No path was tried on which the atom stays behind in place of one of the sheet's, so a lower route may exist.", "lab_check": "The barriers are unchecked, as we found no measured one for a metal's passage through a known opening. Against related measurements, mostly on supported sheets or bulk crystals, r²SCAN+rVV10 missed two of our marks. Taking a top under the free atom's energy plus 0.3 eV as passable, it gave 4 of 5 reported outcomes (3 of them inferred with DFT's help), but not the only one that was blocked, Au at bilayer silica. For K on graphene it gave a binding 46% (0.46 eV) stronger, and a height just over 7% lower, than those on graphite, against marks of 25% and 7%. It met our marks on 6 bond lengths in graphene's holes (1.2% off on average; 4 are EXAFS fits of N-doped carbon powders) and on adatoms' sites and magnetism (5 of 6 right, but not Co's site).", "known_errors": "The search can miss a lower path or minimum. A second one, with other random starts and twice the effort, moved 5 of 58 random cases' barriers by over 0.1 eV: one down by 0.4 eV (53%), and four up by 8 to 14%. Another learned potential led DFT to a barrier over 0.1 eV lower in 2 of 27 (by 4 to 5%), and to such a deeper minimum in 1 of 28 (by 7% of its binding). Cells about twice as large moved 10 barriers by 0.05 eV on average (1.5% of their mean, but 45% of the smallest), and their binding energies by up to 7%, though the cases that depend most on the k-mesh weren't among them. In 4 cases VASP, on the same structures, differed by up to 0.02 eV in the barrier (at most 8%) and up to 0.13 eV in the binding energy (29% of that one).", "definitions": "A minimum counts if the guest has pulled none of the sheet's atoms from its place and lies within 3.2 Å of the defect's axis, or else only where no other was found. A landing is the lowest such one that an atom dropped from that side relaxed into, which can lie within the sheet, or at which the proposed paths stopped at over 2.1 Å from the middle on that side, if the way from there has the same top. A barrier is the path's top over that landing, so it leaves out the energy to get away again afterwards. The binding energy is the free atom's and the empty sheet's, less that of the deepest minimum that counts, which needn't lie on the path. A height is over the sheet's middle plane, as that lies about the atom. The solid metal is α-Ga.", "empty_sheet": {"cell": "W27S53", "unstrained_lattice_constant_A": 3.17, "faces_are_alike": false, "widest_straight_channel_radius_to_the_nuclei_A": 1.76, "cell_moment_muB": {"r²SCAN+rVV10": 0.0, "HSE06+rVV10": 0.0, "rev-vdW-DF2": 0.0, "RPBE": 0.0}, "highest_filled_and_lowest_empty_level_from_the_upper_vacuum_eV": {"r²SCAN+rVV10": [-5.93, -4.42], "HSE06+rVV10": [-6.2, -4.24]}, "about": "This is the lowest form that was found from starts near the plain cut. One whose atoms have hopped to other sites could be lower.", "largest_move_as_the_opening_relaxed_A": 0.14}, "free_atom_moment_muB": {"r²SCAN+rVV10": 1.0, "HSE06+rVV10": 1.0, "rev-vdW-DF2": 1.0, "RPBE": 1.0}, "energies": {"barrier_from_above_eV": {"r²SCAN+rVV10": 5.59, "HSE06+rVV10": 5.75, "rev-vdW-DF2": 5.86, "RPBE": 6.0}, "barrier_from_below_eV": {"r²SCAN+rVV10": 5.07, "HSE06+rVV10": 5.16, "rev-vdW-DF2": 5.32, "RPBE": 5.54}, "binding_energy_eV": {"r²SCAN+rVV10": 2.28, "HSE06+rVV10": 2.45, "rev-vdW-DF2": 2.19, "RPBE": 1.59}, "top_over_the_free_atom_eV": {"r²SCAN+rVV10": 3.31, "HSE06+rVV10": 3.3, "rev-vdW-DF2": 3.67, "RPBE": 4.41}, "deepest_minimum_over_the_solid_metal_eV": {"r²SCAN+rVV10": 0.75}, "top_over_the_solid_metal_eV": {"r²SCAN+rVV10": 6.34}, "deepest_minimum_over_an_adatom_on_the_perfect_sheet_eV": {"r²SCAN+rVV10": -1.32, "HSE06+rVV10": -1.45, "rev-vdW-DF2": -1.31, "RPBE": -1.29}, "top_over_an_adatom_on_the_perfect_sheet_eV": {"r²SCAN+rVV10": 4.27, "HSE06+rVV10": 4.3, "rev-vdW-DF2": 4.56, "RPBE": 4.71}}, "agreement": {"barrier_from_above": "The 4 functionals span 0.41 eV (7% of r²SCAN+rVV10's value), and agree on the sign.", "binding_energy": "The 4 functionals span 0.86 eV (38% of r²SCAN+rVV10's value), and agree on the sign.", "top_over_the_free_atom": "The 4 functionals span 1.11 eV (34% of r²SCAN+rVV10's value), and agree on the sign."}, "rates": {"about": "log₁₀ of the passages a second of an atom at the upper landing, by Arrhenius's law with an assumed, and not calculated, attempt frequency of 10¹³ per second. It leaves out getting away on the far side, and the atom's leaving by easier ways.", "at_100_C": {"r²SCAN+rVV10": -62.5, "HSE06+rVV10": -64.7, "rev-vdW-DF2": -66.1, "RPBE": -68.0, "spread_in_decades": 5.5}, "at_400_C": {"r²SCAN+rVV10": -28.9, "HSE06+rVV10": -30.0, "rev-vdW-DF2": -30.9, "RPBE": -31.9, "spread_in_decades": 3.1}}, "landing_from_above": {"height_A": 2.65, "nearest_neighbours_A": {"S": [3.15, 3.16], "W": [3.17, 3.18, 3.2]}, "guest_hirshfeld_moment_muB": 0.06, "guest_bader_charge_e": 0.41, "largest_move_of_a_sheet_atom_A": 0.07, "cell_moment_muB": {"r²SCAN+rVV10": 1.0, "HSE06+rVV10": 1.0, "rev-vdW-DF2": 1.0, "RPBE": 1.0}, "highest_filled_and_lowest_empty_level_from_the_upper_vacuum_eV": {"r²SCAN+rVV10": [-5.09, -4.56], "HSE06+rVV10": [-5.34, -4.39]}}, "landing_from_below": {"height_A": -3.45, "nearest_neighbours_A": {"S": [2.63, 2.65, 2.7], "W": [3.42]}, "guest_hirshfeld_moment_muB": 0.01, "guest_bader_charge_e": 0.67, "largest_move_of_a_sheet_atom_A": 0.09, "cell_moment_muB": {"r²SCAN+rVV10": 1.0, "HSE06+rVV10": 1.0, "rev-vdW-DF2": 1.0, "RPBE": 1.0}, "highest_filled_and_lowest_empty_level_from_the_upper_vacuum_eV": {"r²SCAN+rVV10": [-4.88, -4.29], "HSE06+rVV10": [-5.18, -4.11]}}, "top_of_the_path": {"height_A": -0.64, "nearest_neighbours_A": {"S": [2.14, 2.42], "W": [2.32, 2.44, 2.72, 2.98]}, "guest_hirshfeld_moment_muB": 0.02, "guest_bader_charge_e": 0.41, "sheet_bonds_opened": ["S–W from 2.38 to 4.31 Å"], "largest_move_of_a_sheet_atom_A": 1.18, "cell_moment_muB": {"r²SCAN+rVV10": 1.0, "HSE06+rVV10": 1.0, "rev-vdW-DF2": 1.0, "RPBE": 1.0}, "highest_filled_and_lowest_empty_level_from_the_upper_vacuum_eV": {"r²SCAN+rVV10": [-5.2, -4.8], "HSE06+rVV10": [-5.49, -4.69]}, "energy_of_bending_the_sheet_alone_eV": 7.13}, "path": {"about": "From above to below, in r²SCAN+rVV10, without the finer mesh. Energies count from the landing from above, and the images' include the smearing's entropy.", "steps": [{"minimum_eV": 0.0, "height_A": 2.65, "nearest_neighbours_A": {"S": [3.15, 3.16], "W": [3.17, 3.18, 3.2]}}, {"hop": "climbed", "top_eV": 5.52, "images_height_A": [2.65, 1.53, 0.91, 0.16, -0.64, -1.35, -2.08, -3.07, -3.45], "images_eV": [0.0, 0.64, 4.48, 4.68, 5.52, 4.76, 4.05, 2.14, 0.52], "images_cell_moment_muB": [1.0, 1.0, 1.0, 1.0, 1.0, 1.0, 1.0, 1.0, 1.0]}, {"minimum_eV": 0.52, "height_A": -3.45, "nearest_neighbours_A": {"S": [2.63, 2.65, 2.7], "W": [3.42]}}], "crosses_this_far_from_the_axis_A": 0.8, "higher_paths_tops_eV": [6.02, 6.17]}, "structures": {"about": "Cartesian positions in Å, from r²SCAN+rVV10, of the guest and of 24 of the sheet's atoms about its way.", "cell": [[14.265, 8.236, 0.0], [-14.265, 8.236, 0.0], [0.0, 0.0, 17.0]], "empty": ["W 3.14 -1.81 -0.03", "W 1.51 0.87 -0.09", "S 3.07 0.00 1.52", "S 3.16 0.02 -1.60", "W 4.73 0.92 0.00", "W -1.51 0.87 -0.09", "S 0.00 0.00 -1.70", "S -1.54 2.66 1.52", "S -1.60 2.73 -1.60", "W 0.00 3.63 -0.03", "S 1.54 2.66 1.52", "S 1.60 2.73 -1.60", "W 3.16 3.64 0.00", "S 4.74 2.74 1.58", "W -1.57 -4.56 0.00", "W -3.14 -1.81 -0.03", "S -1.54 -2.66 1.52", "S -1.56 -2.75 -1.60", "W 1.57 -4.56 0.00", "W 0.00 -1.75 -0.09", "S 1.54 -2.66 1.52", "S 1.56 -2.75 -1.60", "S -3.07 0.00 1.52", "S -3.16 0.02 -1.60"], "landing_from_above": ["Ga 0.10 -0.03 2.55", "W 3.14 -1.81 -0.02", "W 1.54 0.94 -0.10", "S 3.08 0.02 1.52", "S 3.18 0.01 -1.60", "W 4.74 0.92 0.00", "W -1.50 0.85 -0.07", "S 0.02 -0.01 -1.68", "S -1.52 2.66 1.53", "S -1.59 2.72 -1.58", "W 0.01 3.64 -0.03", "S 1.56 2.70 1.53", "S 1.60 2.77 -1.62", "W 3.17 3.66 -0.01", "S 4.74 2.74 1.56", "W -1.59 -4.57 0.00", "W -3.15 -1.83 -0.03", "S -1.57 -2.69 1.53", "S -1.59 -2.77 -1.62", "W 1.57 -4.56 0.00", "W -0.06 -1.79 -0.10", "S 1.51 -2.66 1.52", "S 1.58 -2.75 -1.60", "S -3.07 -0.02 1.53", "S -3.16 0.02 -1.59"], "landing_from_below": ["Ga 1.62 0.89 -3.54", "W 3.13 -1.84 -0.04", "W 1.49 0.95 -0.12", "S 3.04 0.02 1.48", "S 3.19 -0.01 -1.61", "W 4.74 0.93 -0.01", "W -1.48 0.90 -0.07", "S -0.02 -0.03 -1.70", "S -1.52 2.67 1.53", "S -1.61 2.73 -1.60", "W -0.01 3.65 -0.04", "S 1.53 2.69 1.52", "S 1.60 2.79 -1.63", "W 3.17 3.65 -0.01", "S 4.73 2.74 1.57", "W -1.58 -4.57 -0.01", "W -3.14 -1.82 -0.03", "S -1.53 -2.68 1.52", "S -1.60 -2.78 -1.63", "W 1.58 -4.57 -0.01", "W -0.02 -1.82 -0.13", "S 1.52 -2.68 1.51", "S 1.59 -2.79 -1.63", "S -3.04 0.00 1.53", "S -3.16 0.02 -1.58"], "top_of_the_path": ["Ga 0.97 0.07 -0.69", "W 3.12 -1.88 -0.04", "W 2.26 1.56 0.53", "S 3.31 -0.15 1.73", "S 3.25 0.05 -1.49", "W 4.87 0.85 0.10", "W -1.63 0.73 -0.28", "S -0.46 -0.33 -2.22", "S -1.52 2.49 1.45", "S -1.49 2.72 -1.59", "W 0.04 3.70 0.10", "S 1.54 3.17 1.96", "S 1.72 2.91 -1.38", "W 3.20 3.96 0.16", "S 4.76 2.76 1.65", "W -1.66 -4.65 -0.08", "W -3.23 -1.90 -0.15", "S -1.64 -2.76 1.41", "S -1.78 -2.98 -1.79", "W 1.54 -4.59 -0.07", "W -0.23 -2.03 -0.34", "S 1.40 -2.69 1.40", "S 1.60 -2.85 -1.71", "S -3.08 -0.09 1.42", "S -3.32 -0.04 -1.71"]}, "run_times": ["relaxation with r²SCAN+rVV10 in our DFT code (3 atoms): 5 s on 8 vCPUs (AMD EPYC).", "starting structures, relaxed by the learned potential PET-MAD-S 1.6 (80 atoms): 53 s on 4 vCPUs (AMD EPYC).", "r²SCAN+rVV10 relaxations in our DFT code, with searches for lower electronic states, 24 runs (80 to 81 atoms): 63 to 367 s each on 16 vCPUs (AMD EPYC, AMD EPYC 9755, Intel Xeon).", "a search for resting places and paths, by the learned potential PET-MAD-S 1.6 (81 atoms): 1,189 s on 8 vCPUs (AMD EPYC).", "r²SCAN+rVV10 climbing elastic band in our DFT code, with a search for lower electronic states at its top, 4 runs (81 atoms): 716 to 2,592 s each on 16 vCPUs (AMD EPYC, Intel Xeon).", "single points in our DFT code, with searches for lower electronic states, by r²SCAN+rVV10, rev-vdW-DF2, RPBE, 5 runs (1 to 81 atoms): 258 to 604 s each on 16 vCPUs (AMD EPYC, Intel Xeon).", "HSE06+rVV10 single point in our DFT code, started from r²SCAN+rVV10's, with searches for lower electronic states, 3 runs (81 atoms): 32 to 47 s each on one H100.", "single points in our DFT code, with searches for lower electronic states, by r²SCAN+rVV10 (80 atoms): 182 s on 16 vCPUs (Intel Xeon).", "HSE06+rVV10 single point in our DFT code, started from r²SCAN+rVV10's, with searches for lower electronic states, 2 runs (1 to 80 atoms): 25 to 31 s each on one H200.", "r²SCAN+rVV10 relaxation of the solid metal in our DFT code (4 atoms): 23 s on 8 vCPUs (AMD EPYC)."]}